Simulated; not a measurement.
{"formula": "YbAgGe", "space_group": "P-62m", "property": "relaxed structure and ground state", "method": {"name": "optB86b-vdW", "program": "VASP 6.6.1", "in_general": "The crystal is relaxed with density functional theory in VASP, a plane-wave PAW code, using optB86b-vdW, a nonlocal van der Waals functional, with spin. DFT starts from a learned potential's guess (PET-MAD or PET-OMat) where that lies near the starting structure, and from the starting structure too where the guess goes far. A few collinear magnetic orders are tried wherever a moment survives, and the relaxation keeps the starting symmetry unless such an order lowers it. All this is at 0 K, for perfectly ordered crystals, without zero-point energy, spin–orbit coupling or a Hubbard U. VASP gives the energies, forces and stresses, and our own optimiser moves the atoms and the cell, with the stress corrected for the finite cutoff."}, "notes": ["Yb's 4f electrons are in the valence. Functionals often place such levels poorly, and we haven't tested optB86b-vdW on them."], "values": {"volume_Å3_per_atom": 20.43, "density_g_per_cm3": 9.58, "formation_energy_eV_per_atom": -0.539, "band_gap_eV": 0.0, "magnetic_order": "none"}, "structure": {"cell": {"a": 7.075, "c": 4.241}, "sites": [["Yb", "3f", 0.4212, 0, 0], ["Ag", "3g", 0.7538, 0, 0.5], ["Ge", "1a", 0, 0, 0], ["Ge", "2d", "1/3", "2/3", 0.5]], "relaxed_in": "optB86b-vdW", "starting_structure": "a measured one from the Crystallography Open Database", "before_relaxation": {"space_group": "P-62m", "cell": {"a": 7.052, "c": 4.139}, "sites": [["Yb", "3f", 0.4184, 0, 0], ["Ag", "3g", 0.7499, 0, 0.5], ["Ge", "1a", 0, 0, 0], ["Ge", "2d", "1/3", "2/3", 0.5]]}}, "measured": ["Measured at an unlisted temperature: a = 7.052 Å and c = 4.139 Å (Zeitschrift für Kristallographie 212, 58, 1997; COD 8103393). The relaxed volume is 3.1% larger. In the measured cell, the relaxed fractional coordinates put every atom within 0.03 Å of its measured place."], "notes_on_the_results": {"notes": ["Relaxed YbAgGe: space group P-62m, 9 atoms in the primitive cell, 20.43 Å³ per atom, 9.58 g/cm³", "Neighbours: Yb has 5 Ge (1 at 2.98 and 4 at 3.00 Å), 6 Ag (2 at 3.17 and 4 at 3.35 Å) and 4 Yb at 3.67 Å. Ag has 4 Ge (2 at 2.72 and 2 at 2.74 Å), 2 Ag at 3.02 Å and 6 Yb (2 at 3.17 and 4 at 3.35 Å). Ge1 has 6 Ag at 2.74 Å and 3 Yb at 2.98 Å. Ge2 has 3 Ag at 2.72 Å and 6 Yb at 3.00 Å.", "Formation energy: −0.539 eV per atom, from fcc Yb (space group Fm-3m), fcc Ag (space group Fm-3m) and Ge (space group Fd-3m).", "Magnetism: no moments. No lower state came from starting with parallel spins.", "Band gap (optB86b-vdW): none, so it is a metal. The density of states at the Fermi level, averaged over about 0.1 eV, is 1.16 per eV per atom."]}, "run_times": {"this_calculation": ["VASP, optB86b-vdW single point, 4 runs (9 atoms): from 1.7 min (36 k-points, spin-polarised, light settings) to 4.4 min (200 k-points, spin-polarised, light settings) on 16 vCPUs, summing to 11 min.", "The learned potential PET-OMat, finite-difference Hessian to precondition DFT's relaxation, 2 runs (9 atoms): 10 to 11 s each on 4 vCPUs (AMD EPYC).", "VASP, optB86b-vdW relaxation, 2 runs (9 atoms): 36 min (112 k-points, 14 steps) and 48 min (360 k-points, 16 steps) on 16 vCPUs (AMD EPYC).", "VASP, optB86b-vdW single point with band energies (9 atoms, 324 k-points, bands at 88 k-points): 7.2 min on 16 vCPUs (AMD EPYC).", "Together these used 27 vCPU-hours."]}}